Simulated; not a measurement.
{"formula": "DyWO4Br", "space_group": "P-1", "property": "band gap under pressure", "method": {"name": "r²SCAN, from cells of slightly less and more volume with the shape and atoms relaxed, at 0 K", "program": "our DFT code", "known_error": "In our tests of r²SCAN on nine mostly stiff crystals without moments, the gap's dE/d ln V was on average 1.0 eV from the measured one and its dE/dP 7 meV per GPa, though a soft crystal's error per GPa can be many times that; none of those tests used our PAW files with 4f in the core."}, "notes": ["With 4f held in the core, the band edges are those of the other electrons, and the real crystal may have a 4f level between them.", "The slopes leave out spin–orbit coupling, which can change them.", "The remaining notes are on the crystal's structure and ground state.", "Dy is calculated as trivalent, with its 4f electrons held in the core, so their moment and levels are left out. Its PAW file is pslibrary's, regenerated with an added f projector that was set by agreement with VASP.", "The gap in r²SCAN is usually too narrow, but the 4f levels that are left out, above all Pr's and Tb's, can really lie inside a wide gap, and make the real one narrower still.", "The ground state's values with spin–orbit coupling are our DFT code's without it, plus the changes that VASP finds in r²SCAN, since our DFT code can't add it with our PAW files that hold 4f electrons in the core."], "caution": "Some of these results are doubtful; see the notes after them.", "structure": {"cell": {"a": 6.946, "b": 7.236, "c": 10.87, "alpha": 102.79, "beta": 108.23, "gamma": 94.82}, "sites": [["Dy", "2i", 0.1227, 0.3372, 0.2346], ["Dy", "2i", 0.1653, 0.1045, 0.732], ["W", "2i", 0.2251, 0.8165, 0.1328], ["W", "2i", 0.2679, 0.5865, 0.6253], ["O", "2i", 0.0925, 0.0095, 0.1836], ["O", "2i", 0.1453, 0.6311, 0.198], ["O", "2i", 0.157, 0.7806, 0.7025], ["O", "2i", 0.1539, 0.7364, 0.9571], ["O", "2i", 0.1612, 0.5031, 0.4474], ["O", "2i", 0.2285, 0.3964, 0.697], ["O", "2i", 0.4657, 0.3471, 0.3334], ["O", "2i", 0.5062, 0.1124, 0.796], ["Br", "2i", 0.2367, 0.9911, 0.4787], ["Br", "2i", 0.3136, 0.2796, 0.0181]], "relaxed_in": "r²SCAN", "starting_structure": "a calculated one from the Materials Project"}, "values": {"gap_slope_with_pressure_meV_per_GPa": null, "gap_slope_with_log_volume_eV": null, "least_direct_gap_slope_with_log_volume_eV": 1.96, "hydrostatic_bulk_modulus_GPa": 52.5}, "ground_state": {"method": "r²SCAN", "program": "our DFT code", "energy_above_hull_meV_per_atom": 0, "band_gap_eV": 2.94, "band_gap_with_spin_orbit_eV": 2.88, "magnetic_order_without_4f_moments": "none"}, "notes_on_the_results": {"notes": ["With 2% less and more volume (steps of 0.02 in ln V), and the shape and atoms relaxed, the pressure changes by +0.99 and −1.11 GPa, which is a bulk modulus of 52.5 GPa. Each 1% of volume changes a by 0.45%, b by 0.33% and c by 0.27%, and the angles too.", "The r²SCAN gap changes by −52 meV when squeezed and by +40 meV when stretched. Those make no single slope. The squeezed side alone gives a dE/d ln V of 2.60 eV and the stretched side 1.98, and neither counts as a result.", "The least direct gap changes by −40 meV when squeezed and by +38 meV when stretched, so its dE/d ln V is 1.96 eV and its dE/dP is −37.4 meV per GPa."]}, "run_times": {"this_property": ["Our DFT code, r²SCAN relaxation in a fixed cell, 11 runs (28 atoms, 84 k-points): from 38 s (3 steps) to 85 s (6 steps) on 16 vCPUs (AMD EPYC), summing to 11 min.", "Our DFT code, r²SCAN single point with band energies, 3 runs (28 atoms, 24 k-points, bands at 54 k-points): 18 to 19 s each on 16 vCPUs (AMD EPYC), summing to 55 s.", "Together these used 3.2 vCPU-hours."]}}